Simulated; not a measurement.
{"what": "Modifying a surface, as before an etch: added HF, on hydroxylated bixbyite In₂O₃(111), with 3.4 bridging OH per nm²", "coverage": "8 HF molecules in the cell, which is 4.5 per nm², or 8 for each (1×1) cell of the unreconstructed face", "series": "The coverage changes, through 1, 2, 4, 6 and 8 in the cell.", "method": "Plane-wave PAW DFT in our DFT code, with a smooth cutoff centred on 570 eV, a Γ-centred 2×2 mesh, a dipole correction, and Gaussian smearing of 0.02 eV, extrapolated to zero. Slabs and gases were relaxed in r²SCAN+rVV10. RPBE, rev-vdW-DF2 and HSE06 are single points on the r²SCAN+rVV10 structures and lattice, and of those only rev-vdW-DF2 has dispersion. The cell keeps the untreated lattice, so a modified layer can be strained. Energies have no zero-point, thermal or spin–orbit terms, and none is a barrier. Each slab's energy had a search for lower electronic states, spin-polarised ones included (a lighter one in HSE06). Each gas is the lowest of a few shapes, in each functional's own lowest spin, which needn't be the measured ground state.", "starting_surface": "In₄₈H₁₂O₇₈, over 177.7 Å². The slab was cut from the bulk crystal, with 3 trilayers, of which the lowest is held. Water was split on it, at places that were sought with the learned potential PET-MAD and ranked in r²SCAN+rVV10. Its back has the same ending, which is held too.", "search": "Basin hopping with short anneals, on the learned potentials PET-MAD-XS and PET-MAD-S (1.6), which have no spin, tried 11,427 structures, with the added atoms on the surface, in its bonds and beneath it. From the lowest, 200 more were tried on another learned potential. The lowest structures with other added elements were also tried here, first on a learned potential. The surface's own atoms could move, but none was added or lost. A structure didn't count if a molecule had come off (but for a hydride that hydrogen bonds hold), if two like added atoms had bonded, if one lay among the held atoms, or if it stood over 6 Å above the starting top. DFT calculated 19 of them and relaxed 14, with PET-MAD-S choosing the optimiser's steps. The lowest in this cell needn't be the real surface's form, nor one that it can reach.", "known_errors": "This surface's values haven't been checked against measurements. On elemental metals, r²SCAN+rVV10 overbound 14 measured adatoms by a mean 12% of their bonds (0.41 eV), and RPBE erred by 5%. Against nine measured enthalpies of reactions among main-group gases, the bare electronic energies were off by a mean 2% (0.16 eV) in r²SCAN+rVV10, 8% in RPBE, 5% in rev-vdW-DF2 and 2% in HSE06. Against four of tungsten's fluorides, which also lack spin–orbit coupling, r²SCAN+rVV10 overbound by a mean 7% (0.9 eV). Removal energies haven't been checked against measurements, and aren't etch rates. They can jump by several eV between coverages, with how well the hole heals. Of about 1,600 whose remaining atoms another calculation also reached, a fifth were over 10% lower with the rest in its lowest known form. RPBE's removal energies can be far below the others'. In one test each on Si, TiN and HfO₂, relaxing the slabs in RPBE at its own volume raised them by 1, 5 and 19% (up to 0.65 eV), which closed under a fifth of that difference. A second search, twice as hard and from another seed, ended over 0.05 eV a cell above or below the first in 3 of 78 plain overlayers, and in 33 of 76 rebuilt layers. Those 33 differed by a median 3% of the mean reaction energy (0.04 eV), and four by over 10%. On the same structures and one k-point, VASP differed from our DFT code by a mean 0.7% in both 173 reaction energies (0.01 eV) and 100 removal energies (0.03 eV). Lower structures can still have been missed. A rebuilt layer's shift of levels depends on the structure that its search ended in, which all the methods share. In 76 such layers a second search moved it by a mean 22% (0.24 eV) in r²SCAN+rVV10, and by up to 2 eV, with a change of sign. It moved 78 plain overlayers' shifts by a mean 4%, and seven of those by 0.05 to 0.5 eV.", "lowest_structure_in_r²SCAN+rVV10": "Back bonds broken in the cell: 5 (3 of them to the starting surface's bridging OH, NHₓ or F). Added atoms that lie beneath a neighbour, other than H on N, O or a halogen: 0. Still whole: 0 of the 8 HF. Formed, and still on the surface: 3 H₂O (3 bonded to an atom of the surface).", "reaction_energies_eV (negative is downhill)": [{"reaction": "HF(g) → HF(surface, split or whole)", "mean_from_the_starting_surface": {"r²SCAN+rVV10": -1.48, "RPBE": -0.77, "rev-vdW-DF2": -1.2, "HSE06": -1.2}, "methods_on_its_sign": "they agree", "mean_from_6_to_8_in_the_cell": {"r²SCAN+rVV10": -1.3, "RPBE": -0.48, "rev-vdW-DF2": -0.98, "HSE06": -0.87}}], "taking_off_an_atom": {"about": "The energy to take one atom of the surface into the gas, alone or with ligands from within 5 Å. PET-MAD-S ranked up to 12 unlike atoms that have enough within that reach, mostly with only their own and the nearest others, and DFT relaxed what the easiest of those left behind. That had no further search, so each value is an upper bound on its reaction's energy in this cell. A lone atom was taken from a modified site. Bonds and moves are net changes, since a like atom can drop into the hole. Only these products were tried.", "from_this_surface": [{"leaves_as": "InF₃(g)", "its_unpaired_electrons_in_r²SCAN+rVV10": 0, "energy_eV": {"r²SCAN+rVV10": 6.03, "RPBE": 3.21, "rev-vdW-DF2": 5.0, "HSE06": 4.83}, "methods_on_the_sign": "they agree", "bonds_cut": {"In–O": 5, "In–F": 3}, "net_bonds_gained_by_the_rest": {"In–O": 1, "In–F": -1}, "its_ligands": "It had 1 of its 3 ligands, and took 2 from other atoms.", "atoms_tried": 11, "largest_move_of_the_rest_Å": 2.14}, {"leaves_as": "H₂O(g)", "its_unpaired_electrons_in_r²SCAN+rVV10": 0, "energy_eV": {"r²SCAN+rVV10": 1.26, "RPBE": 0.58, "rev-vdW-DF2": 1.08, "HSE06": 0.95}, "methods_on_the_sign": "they agree", "bonds_cut": {"In–O": 1}, "its_ligands": "It had 2 of its 2 ligands already.", "atoms_tried": 12, "largest_move_of_the_rest_Å": 0.49}]}, "the_modified_layer": {"about": "All in r²SCAN+rVV10, as means over each group. For the surface's own atoms, two numbers are the values before and after the modification. Bonds are judged by distance. A back bond joins two of the starting surface's atoms, other than H and terminal groups, and counts as broken once it's 25% longer or another atom has gone into it. ICOHP (more negative for a stronger covalent bond, and not a bond energy) and the bond order ICOBI come from our DFT code's own, still provisional projection, and compare only between bonds of the same elements. Bader's charges are left out where their basins are in doubt. Löwdin's depend on the projection, and show only trends.", "added_atoms": [{"atoms": "4 F, bonded to 1 In", "height_over_those_Å": 1.99, "Bader_charge_e": -0.78, "Löwdin_charge_e": -0.56, "F–In": {"length_Å": 2.079, "ICOHP_eV": -4.19, "ICOBI": 0.41}}, {"atoms": "3 F, bonded to 2 In", "height_over_those_Å": 1.28, "Bader_charge_e": -0.8, "Löwdin_charge_e": -0.53, "F–In": {"length_Å": 2.298, "range_Å": [2.24, 2.38], "ICOHP_eV": -2.53, "ICOBI": 0.26}}, {"atoms": "1 F, bonded to 3 In", "height_over_those_Å": -0.08, "Bader_charge_e": -0.8, "Löwdin_charge_e": -0.47, "F–In": {"length_Å": 2.224, "range_Å": [2.16, 2.31], "ICOHP_eV": -2.6, "ICOBI": 0.24}}, {"atoms": "8 H, bonded to 1 O", "height_over_those_Å": 0.55, "Bader_charge_e": 0.63, "Löwdin_charge_e": 0.41, "H–O": {"length_Å": 0.979, "ICOHP_eV": -9.16, "ICOBI": 0.75}}], "lowest_and_highest_added_atom_over_the_starting_top_Å": [-2.5, 0.12], "mean_distance_to_the_nearest_like_added_atom_Å": {"H": 3.25, "F": 3.17}, "the_surface's_atoms": [{"atoms": "5 In, bonded to 1 F of the added atoms", "rise_Å": 0.08, "Bader_charge_e": [1.93, 2.0], "change_of_Löwdin_charge_e": 0.05, "back_bonds_an_atom": {"before": 5.4, "kept": 5.0, "broken": 0.4}, "kept_back_bonds": {"to": "O", "length_Å": [2.179, 2.19], "ICOHP_eV": [-3.65, -3.51], "ICOBI": [0.455, 0.419]}}, {"atoms": "4 In, bonded to 2 F of the added atoms", "rise_Å": 0.03, "Bader_charge_e": [1.92, 2.03], "change_of_Löwdin_charge_e": 0.08, "back_bonds_an_atom": {"before": 5.5, "kept": 4.8, "broken": 0.8}, "kept_back_bonds": {"to": "O", "length_Å": [2.193, 2.245], "ICOHP_eV": [-3.45, -3.14], "ICOBI": [0.431, 0.373]}}, {"atoms": "8 O, bonded to 1 H of the added atoms", "rise_Å": 0.42, "Bader_charge_e": [-1.25, -1.26], "change_of_Löwdin_charge_e": 0.08, "back_bonds_an_atom": {"before": 2.6, "kept": 2.0, "broken": 0.6}, "kept_back_bonds": {"to": "In", "length_Å": [2.161, 2.216], "ICOHP_eV": [-4.01, -3.18], "ICOBI": [0.514, 0.366]}}], "broken_back_bonds_in_the_cell": 5}, "levels_eV": {"about": "The edges are the highest filled and lowest empty levels on the mesh, from the vacuum over the top face. The whole slab's are often states of its untreated back, so the upper half's take only levels with a third or more of their weight above about the starting slab's middle, and can jump by 1 eV or more as a level crosses that share. They are a thin slab's, which may be surface states, and aren't the bulk's ionisation energy or electron affinity.", "edges": {"r²SCAN+rVV10": {"before": {"whole_slab": [-5.77, -4.0], "upper_half": [-5.77, -4.0]}, "after": {"whole_slab": [-6.98, -5.06], "upper_half": [-7.02, -5.06]}}, "HSE06": {"before": {"whole_slab": [-6.43, -3.7], "upper_half": [-6.43, -3.7]}, "after": {"whole_slab": [-7.71, -4.82], "upper_half": [-7.78, -4.82]}}}, "rise_of_the_vacuum_level_over_the_held_atoms'_potential": {"r²SCAN+rVV10": 1.23, "RPBE": 1.2, "rev-vdW-DF2": 1.17, "HSE06": 1.3}}, "other_structures": {"others_that_r²SCAN+rVV10_relaxed_to_within_0.01_to_0.2_eV_a_cell": 7, "some_with_other_sites_or_bonds (which needn't be the next lowest)": [{"r²SCAN+rVV10_energy_above_this_one_eV_a_cell": 1.96, "added_atoms": "7 H bonded to 1 O; 6 F bonded to 1 In; 1 F bonded to 1 H; 1 F bonded to 3 In; 1 H bonded to 1 F. Broken bonds of the surface's own: 0."}]}, "structure": {"about": "Relaxed in r²SCAN+rVV10, in Cartesian Å, and without its 62 deepest atoms.", "cell": [[14.324, 0.0, 0.0], [-7.162, 12.405, 0.0], [0.0, 0.0, 30.0]], "added": ["H 3.62 5.28 12.76", "H 9.56 6.58 12.63", "F 7.94 6.78 12.53", "H 2.59 11.06 12.32", "H 3.51 1.97 12.20", "F 7.45 0.40 12.18", "F 2.20 9.64 12.06", "F 3.30 0.24 12.00", "H 6.80 8.31 11.95", "H -2.05 11.37 11.94", "H 7.05 2.08 11.88", "F 0.88 4.98 11.73", "H 3.79 8.35 11.70", "F -3.52 9.05 11.63", "F -0.22 8.08 11.26", "F 5.20 1.20 10.14"], "others": ["H 9.07 0.05 12.46", "H -3.61 7.62 12.44", "O -3.79 6.65 12.44", "O 3.07 5.97 12.37", "O 2.80 12.05 12.34", "H 2.14 5.61 12.33", "H 5.51 11.40 12.30", "H -5.20 11.57 12.10", "H -1.98 4.88 11.90", "O 3.48 2.87 11.82", "O -5.91 11.15 11.59", "O 5.47 11.49 11.34", "O 0.01 1.98 11.25", "O 7.08 2.82 11.24", "O -1.83 11.24 11.00", "O 6.84 8.50 11.00", "O -1.93 4.93 10.93", "O 10.97 2.29 10.90", "O 5.49 5.41 10.84", "O 3.99 8.25 10.75", "O 9.05 4.94 10.68", "In 1.69 3.05 10.59", "In 7.40 6.24 10.57", "In 5.13 3.37 10.50", "In 8.83 9.44 10.43", "In 10.91 0.22 10.43", "In 9.05 2.92 10.42", "In 0.10 0.09 10.32", "In 10.66 6.17 10.26", "In -0.05 12.30 10.20", "In 3.63 6.17 10.20", "In -1.76 9.30 10.16", "In -0.18 6.14 10.13", "In 1.93 9.12 10.07", "In -1.51 2.91 10.07", "In 5.37 9.73 9.99", "In -3.62 12.23 9.97", "O 1.71 7.00 9.73", "O 8.96 0.82 9.69", "O 0.25 10.27 9.69", "O 9.06 7.54 9.66", "O -2.02 7.32 9.65", "O 3.22 4.13 9.56", "O 3.50 10.72 9.48", "O 0.24 4.08 9.39", "O 1.88 1.03 9.39", "O -3.85 10.21 9.38", "O 7.23 10.57 9.24", "O 12.68 0.83 9.22", "O 7.07 6.09 8.44", "O 5.57 3.17 8.42", "O 8.85 3.21 8.35", "O 10.75 5.85 8.10", "O 6.83 0.07 8.09", "O 3.84 6.44 8.07", "O 5.19 9.07 7.95", "O -1.94 3.37 7.94", "O -1.61 9.42 7.85", "O -3.21 12.36 7.85", "O 1.87 9.04 7.81", "O -0.24 6.31 7.81", "In 8.91 6.99 7.55", "In 8.72 1.17 7.52", "In 3.81 4.25 7.50", "In 0.21 10.44 7.45", "In 1.80 6.95 7.45", "In -2.06 7.31 7.44", "In 7.16 4.16 7.38", "In 3.53 10.33 7.31", "In -0.01 4.20 7.30", "In -3.52 10.29 7.28", "In 5.40 1.37 7.21", "In 5.64 7.09 7.20", "In 10.47 3.98 7.19", "In 2.08 0.87 7.18", "In 12.55 1.33 7.14"]}, "run_times": ["r²SCAN+rVV10 relaxation of the starting surface in our DFT code, with other functionals' single points (138 atoms): 1,488 s on 16 vCPUs (Intel Xeon).", "r²SCAN+rVV10 relaxations of a gas in our DFT code, with other functionals' single points, 3 runs (2 to 4 atoms): 164 to 1,851 s each on 8 vCPUs (AMD EPYC, Intel Xeon).", "relaxations with the treatment undone, on the learned potential PET-MAD-S (1.6): 81 s on 16 vCPUs (AMD EPYC).", "HSE06 single points in our DFT code, from r²SCAN+rVV10's states (138 atoms): 56 s on one H200.", "basin hopping on the learned potentials PET-MAD-XS and PET-MAD-S (1.6), 2 runs (154 atoms): 6,206 to 6,240 s each on 16 vCPUs (Intel Xeon).", "random changes to structures, with no calculation: 8 s on 4 vCPUs (Intel Xeon).", "relaxations with a learned potential, and not DFT, 2 runs (154 atoms): 2 to 36 s each on one shared H100.", "r²SCAN+rVV10 relaxations of a coverage's candidates in our DFT code, with other functionals' single points (154 atoms): 4,037 s on 16 vCPUs (AMD EPYC).", "r²SCAN+rVV10 relaxations of the surfaces that products leave behind, in our DFT code, with other functionals' single points (151 atoms): 3,618 s on 16 vCPUs (Intel Xeon).", "HSE06 single points in our DFT code, from r²SCAN+rVV10's states (154 atoms): 152 s on one H100."]}